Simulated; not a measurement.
{"step": "SiCl4* → SiCl3* + Cl*", "covered_by": "Ru*, 16 in the cell, or 16.5 a nm²", "face": "CsCl-type RuSi(110)", "about": "Part of a network of reactions for the thermal atomic layer deposition of RuSi on itself. The slab was cut from the crystal at rev-vdW-DF2's lattice (a = 2.931 Å), and is 6.3 Å thick, with its lowest 50% of atoms held and Ru and Si outermost. In rev-vdW-DF2 it had the lowest surface energy of 8 endings of 5 low-index faces that aren't polar, each in its smallest cell, at chemical potentials midway between those of the film's equilibria with its two neighbouring solids. In rev-vdW-DF2's tests of this slab with Cl, CO and an adatom, a finer k-mesh than the energies' moved an energy of adsorption by up to 0.03 eV (1.5%), a wider cell (where the site was the same) by 0.02 eV (1.1%), and more held layers by 0.04 eV (2.2%), where the percentages are of those energies' mean size. The film is taken to be this form of the crystal, though it may grow in another, or be amorphous.", "method": "Plane-wave PAW DFT in our DFT code. rev-vdW-DF2 made the structures and vibrations, from starts that learned potentials proposed, and r²SCAN+rVV10, optB88-vdW and RPBE are single points on those structures. optB88-vdW is close kin to rev-vdW-DF2, so their agreement shows little. RPBE has no dispersion, so it binds large fragments too weakly, to the slab and to each other. A star marks what is adsorbed. Energies are electronic, with no zero-point energy unless they say so. PET-MAD ran with D3 dispersion. The slab is Ru32Si32, with its lowest 32 atoms held, in a cell of 0.97 nm² by 27.5 Å, with a dipole correction. Its k-mesh is 2×2 shifted for structures and 3×3 for energies, which are extrapolated from a Gaussian smearing of 0.2 eV. Each energy had a search for lower electronic states. rev-vdW-DF2's also tested for a magnet, and the other methods have spin only where it found one. But r²SCAN+rVV10, which favours magnets, was tried with spin on this layer in any case. In a bond or a structure the slab's atoms are marked (s) and the layer's (l), and z is from the slab's highest atom under the layer alone. Atoms count as bonded within 1.22 times the sum of their covalent radii plus 0.1 Å, and hollows of different stacking aren't told apart. Wavenumbers are with the slab held still, so by the reduced mass the stretch of a bond to one of its atoms is too low, by up to about half where that atom is much the lighter. The layer is held still too, so the stretch of a heavy atom's bond to one of its light atoms can be several times too low. The layer serves as the surface. Its atoms stay near their places in the lowest arrangement found in which all touch the slab, and none of the slab's moves by over about 1.8 Å. Each energy is taken against that layer alone. Whatever the equation names is added to the whole layer. Whether such a layer would form, or last at a process's temperature, isn't tested here. Each reactant and product is at its lowest found, in a cell of its own with the whole layer. But SiCl4* was sought by landing the free molecule, so a lower form may lie behind a barrier. A path may pass through such a form, and the values still count from the given one.", "the_layer_alone_in_rev-vdW-DF2": {"copies_by_their_bonds": {"Ru to 2 Ru and 2 Si": 8, "Ru to 2 Ru": 8}, "contacts_of_bonding_length_between_copies": {"Ru–Ru": 44}}, "search": "The learned potential PET-MAD began 18 scans and 40 guesses with the bonds half made, and refined the lowest. DFT tried 2 of its lowest paths, and a lower one may exist. Moves between sites are taken to be faster than the step.", "known_errors": ["Against 15 barriers of small molecules on Ru, Rh, Ir and NiAl, derived from measurements (three are those of functionals that match molecular beams, one of them RPBE), the mean absolute error was 0.41 eV (46% of the mean size) in rev-vdW-DF2, 0.50 (55%) in r²SCAN+rVV10, 0.35 (39%) in optB88-vdW and 0.16 (18%) in RPBE. On average rev-vdW-DF2 put the 7 from the gas 0.56 eV (77%) too low, the 5 splittings on the surface 0.29 eV (31%) too low and the 3 recombinations 0.28 eV (22%) too high. In rev-vdW-DF2, 29 differences between them of over 0.2 eV (0.87 on average) were 58% off, and 86% had the right sign. So rev-vdW-DF2 missed our pass mark (0.2 eV and 25%, with differences under 50% off and 85% right in sign). RPBE met it. Trends between faces are barely tested. No measured case had a halogen, a precursor or a large ligand, or was on Mo or a silicide.", "That check is of clean faces. Among spectators only two values were checked, water's binding among O on Ru and CO's barrier to burning among O on Rh (with 0.44 of a layer, against the measured 0.5), and the mean absolute error was 0.18 eV (20% of the mean size) in rev-vdW-DF2, 0.33 (37%) in r²SCAN+rVV10, 0.18 (21%) in optB88-vdW and 0.27 (30%) in RPBE. These are too few for a pass.", "A lower arrangement may exist. A fragment that is no step's reactant has seldom had such a start.", "Of 161 random states and tops on covered faces, a search twice as long from another seed found one lower by over 0.1 eV for 29 (18%), by 1.12 eV at most, and only a higher one for 25. It found one for 1 of the 2 that had none.", "In 14 random cases with no spin in the narrower cells, VASP's r²SCAN+rVV10 gave the saddles' heights over their two ends within 0.008 eV of this program's on average (1.0% of their mean size), and 0.04 eV at worst."], "outcome": "The top is a saddle that was converged on DFT's forces, with a negative curvature along its mode. DFT relaxations from its two sides gave the structures before and after it. Those could stop at 0.05 eV/Å, so either may be a shelf and no true minimum. The saddle's mode hardly changes the reacting Cl–Si distance, so it's mainly another motion, such as a turn, a slide or an approach to the slab.", "top_above_the_reactants_eV": {"covered": {"rev-vdW-DF2": 0.07, "r²SCAN+rVV10": 0.07, "optB88-vdW": 0.09, "RPBE": 0.15, "range": "0.08 eV, of values near zero (0.02 eV without RPBE)"}, "clean": {"rev-vdW-DF2": 0.64, "r²SCAN+rVV10": 0.72, "optB88-vdW": 0.72, "RPBE": 1.11}}, "top_above_the_free_molecule_eV": {"covered": {"rev-vdW-DF2": -0.62, "r²SCAN+rVV10": -1.04, "optB88-vdW": -0.66, "RPBE": 0.57, "range": "1.61 eV, 223% of their mean size (0.42 eV without RPBE)", "signs": "differ, but only by RPBE's"}, "clean": {"rev-vdW-DF2": 0.22, "r²SCAN+rVV10": 0.19, "optB88-vdW": 0.21, "RPBE": 1.51}}, "rise_of_the_top_from_the_clean_face_eV": {"rev-vdW-DF2": -0.84, "r²SCAN+rVV10": -1.24, "optB88-vdW": -0.87, "RPBE": -0.94, "range": "0.40 eV, 41% of their mean size (0.40 eV without RPBE)", "signs": "agree"}, "rates": {"about": "By transition-state theory, at kT/h over the highest in free energy of the top and the two sides, with no tunnelling, diffusion or count of equivalent paths. Where two fragments meet, a constant is per site, and is to be multiplied by both coverages. The adsorbate's atoms vibrate harmonically on a rigid slab, with imaginary modes and those under 50 cm⁻¹ raised to that, which understates the entropy of what is loosely bound. They leave out the layer's own vibrations and the entropy of its arrangements. The products apart have no energy here, so no rise to them is counted.", "°C": [200, 300, 400], "forward": {"rev-vdW-DF2_zero_point_change_to_the_top_eV": -0.01, "rev-vdW-DF2_prefactor_over_the_top_at_300_°C_per_s": "2.0e+12", "log10_rate_constant_per_s": {"rev-vdW-DF2": [11.6, 11.8, 11.8], "r²SCAN+rVV10": [11.6, 11.8, 11.8], "optB88-vdW": [11.4, 11.6, 11.7], "RPBE": [10.9, 11.1, 11.3], "range": [0.7, 0.7, 0.5], "range_without_RPBE": [0.2, 0.2, 0.1]}}, "from_the_gas": {"about": "Of an ideal gas that is trapped at every collision, and then either leaves or takes this step, on 15 sites a nm².", "collisions_per_site_and_s_at_10_Pa": [6200.0, 5600.0, 5200.0], "log10_chance_per_collision": {"rev-vdW-DF2": [0.0, 0.0, -0.1], "r²SCAN+rVV10": [0.0, 0.0, 0.0], "optB88-vdW": [0.0, 0.0, 0.0], "RPBE": [-10.3, -9.1, -8.2], "range": [10.3, 9.1, 8.2], "range_without_RPBE": [0.0, 0.0, 0.1]}}}, "in_rev-vdW-DF2": {"apart": {"SiCl4*": "Cl to 1 Ru (×2)", "Cl*": "Cl to 2 Ru"}, "along_the_path": {"before": {"eV_against_the_top_on_the_structures_mesh": -0.08, "parting_Cl1–Si2_Å": 2.08, "bonded": "Cl to 1 Ru (×2)"}, "top": {"eV_against_the_top_on_the_structures_mesh": 0.0, "parting_Cl1–Si2_Å": 2.08, "bonded": "Cl to 1 Ru (×2)"}, "after": {"eV_against_the_top_on_the_structures_mesh": -3.1, "parting_Cl1–Si2_Å": 3.44, "bonded": "Cl to 3 Ru; Si to 3 Ru; Cl to 1 Ru (×2)"}}, "at_the_top": {"bonds_to_the_slab_Å": {"Cl1–Ru(l)": [2.48], "Cl3–Ru(l)": [2.46]}, "own_bonds_Å": {"Cl1–Si2": 2.08, "Si2–Cl3": 2.09, "Si2–Cl4": 2.05, "Si2–Cl5": 2.03}, "bader_charge_e": -0.04, "bader_charges_e": {"Cl1": -0.69, "Si2": 2.75, "Cl3": -0.68, "Cl4": -0.71, "Cl5": -0.72}, "work_function_eV": {"the_layer_alone": 5.37, "with_it": 4.66}, "wavenumbers_cm-1": "85i 29 31 47 65 91 128 158 165 202 214 340 511 524 575", "structure_Å": "Cl1 0.00 0.00 4.87; Si2 0.06 1.98 5.50; Cl3 1.71 3.06 4.79; Cl4 0.46 1.84 7.51; Cl5 -1.71 2.96 5.32; Ru(l) -0.06 0.88 2.56; Ru(l) 1.41 2.97 2.35"}}, "notes": ["SiCl4* is bound differently on the clean face (no bond to the slab), so the two faces' values are of unlike states.", "SiCl4* is taken as it lands from the gas, with no full bond from its Si to the slab. A form with one may be much lower, and may be the one in which it lands on another face.", "On the clean face, the reactants are still whole on both sides of the saddle, so it only changes how they're bound. ", "Past the top further bonds part, to give SiCl2* + 2 Cl*, so the path doesn't end at the equation's products.", "In RPBE the reactant lies above the free molecule at this structure, so barriers and rates from that state mean little there."], "doubts": ["Some of these results are doubtful; see the notes after them."], "notes_on_the_results": {"doubts": ["SiCl4* had the program's warning on its electronic state: changed order.", "Cl* moves distant atoms of the slab or the layer by up to 0.45 Å, so its energy may include a change of the face itself.", "Cl* had the program's warning on its electronic state: changed order, unconfirmed state.", "The top had the program's warning on its electronic state: changed order, unconfirmed state.", "The layer alone has a moment in r²SCAN+rVV10 that differs from rev-vdW-DF2's by over 2 μB, so that energy may include the slab's own magnetism.", "The layer alone had the program's warning on its electronic state: lower energy magnetic state, saddle point, unconfirmed state."]}, "run_times": ["a search for a fragment's layers with the learned potential PET-MAD (84 atoms): 1,444 s on 16 vCPUs (AMD EPYC).", "anneals by molecular dynamics, and relaxations with a learned potential, and not DFT (80 atoms): 125 s on one shared H100.", "relaxations with a learned potential, and not DFT (80 atoms): 1 s on one shared H100.", "rev-vdW-DF2 relaxation of a slab in our DFT code, 5 runs (80 atoms): 76 to 271 s each on 16 vCPUs (AMD EPYC, Intel Xeon).", "rev-vdW-DF2 single point on a slab in our DFT code, with a search for lower electronic states, 4 runs (80 to 85 atoms): 50 to 734 s each on 16 vCPUs (AMD EPYC, Intel Xeon).", "a search for a fragment's poses with the learned potential PET-MAD (85 atoms): 549 s on 16 vCPUs (AMD EPYC).", "a search for a step's saddles with the learned potential PET-MAD (85 atoms): 1,896 s on 16 vCPUs (Intel Xeon).", "rev-vdW-DF2 search for a saddle and its ends in our DFT code, with the learned potential PET-MAD choosing the steps, 2 runs (85 atoms): 1,004 to 3,700 s each on 16 vCPUs (AMD EPYC, Intel Xeon).", "r²SCAN+rVV10 single point on a slab in our DFT code, with a search for lower electronic states, 4 runs (80 to 85 atoms): 258 to 9,844 s each on 16 vCPUs (AMD EPYC, Intel Xeon).", "optB88-vdW single point on a slab in our DFT code, with a search for lower electronic states, 2 runs (80 to 85 atoms): 60 to 109 s each on 16 vCPUs (AMD EPYC, Intel Xeon).", "RPBE single point on a slab in our DFT code, with a search for lower electronic states, 2 runs (80 to 85 atoms): 41 to 283 s each on 16 vCPUs (AMD EPYC, Intel Xeon).", "rev-vdW-DF2 relaxation of a held top in our DFT code, with the learned potential PET-MAD choosing the steps (85 atoms): 553 s on 16 vCPUs (Intel Xeon).", "rev-vdW-DF2 force constants of an adsorbate by finite differences in our DFT code (85 atoms): 1,069 s on 16 vCPUs (Intel Xeon)."]}